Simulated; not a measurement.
{"formula": "Cs2PbCdO4", "space_group": "I-4", "property": "spin–orbit splittings at the band edges", "method": {"name": "r²SCAN with spin–orbit coupling", "program": "dft", "known_error": "In our tests on 11 semiconductors with no atom heavier than tellurium, r²SCAN's split-off energies were typically 5% under the measured ones (in Carrier and Wei, arXiv:cond-mat/0403409), while its gaps are usually too narrow, and its spin splittings have had only one test against measurement (Sakano et al., arXiv:1205.3005)."}, "notes": ["The bands, and so the gap, were made self-consistent with spin–orbit coupling, with no atom moved.", "The remaining notes are on the crystal's structure and ground state.", "The gap of an oxide of Zn, Cd, In or tetravalent Sn in r²SCAN is often half the real one."], "values": {"r²SCAN_gap_without_the_coupling_eV": 1.46, "r²SCAN_gap_with_the_coupling_eV": 1.47, "valence_top_at": "Γ", "conduction_bottom_at": "Γ", "valence_spin_splitting_meV": 0, "valence_spin_splitting_coefficient_α_eV_Å": "under 0.05", "conduction_spin_splitting_meV": 0, "conduction_spin_splitting_coefficient_α_eV_Å": "under 0.05"}, "structure": {"cell": {"a": 6.514, "c": 8.231}, "sites": [["Cs", "2a", 0, 0, 0], ["Cs", "2c", 0, 0.5, 0.25], ["Pb", "2b", 0, 0, 0.5], ["Cd", "2d", 0, 0.5, 0.75], ["O", "8g", 0.1396, 0.2361, 0.6292]], "relaxed_in": "r²SCAN", "starting_structure": "a calculated one from the Alexandria database"}, "ground_state": {"method": "r²SCAN", "program": "dft", "energy_above_hull_meV_per_atom": 50, "magnetic_order": "none"}, "notes_on_the_results": {"notes": ["Without the coupling, neither edge is a threefold level that lies clear of the other bands, so no split-off energy is given.", "Spins at the valence edge: the band's two branches lie within 1 meV of each other. Near Γ they have no splitting that is linear in k, or one with a coefficient under 0.05 eV Å. The fit gives about 0.039, which is too small to be resolved here.", "Spins at the conduction edge: the band's two branches lie within 1 meV of each other. Near Γ they have no splitting that is linear in k, or one with a coefficient under 0.05 eV Å. The fit gives about 0.010, which is too small to be resolved here."]}, "run_times": {"this_property": ["r²SCAN+SOC single point with band energies (8 atoms, 4×4×4 k-mesh, with a search for the band edges over many further k-points): 15 s on 16 vCPUs (Intel Xeon)."]}}